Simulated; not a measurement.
{"material": "amorphous Co₈₄Hf₁₆", "nominal_atomic_percent": {"Co": 84.0, "Hf": 16.0}, "how_its_cells_were_made": "The learned potential PET-OMat-S 1.0 cooled 4 melts of about 100 atoms (starting temperature 1800 to 2000 K) at 14 to 16 K/ps, with its pressure corrected to DFT's, to 45% of their starting temperature, and then to 300 K in a few ps. VASP, in r²SCAN at one k-point, with collinear spin from a ferromagnetic start, then relaxed each glass's atoms and volume at 0 K. So fast a quench leaves more disorder than a real glass has, and the composition may really crystallise or unmix.", "cell": "Number 1 of 4. One cell's values scatter about the glass's.", "atoms_in_the_cell": {"Co": 84, "Hf": 16}, "structure": {"method": "A learned potential's quench, relaxed in r²SCAN by VASP.", "cubic_cell_side_angstrom": 10.738, "positions_angstrom": {"Co": [[1.28, 9.98, 1.82], [5.28, 3.66, 7.18], [2.15, 7.36, 4.8], [5.99, 1.51, 8.17], [8.11, 7.71, 6.47], [0.99, 7.65, 8.97], [2.82, 3.83, 6.53], [4.41, 0.12, 1.05], [3.0, 1.04, 2.89], [0.0, 5.62, 10.33], [0.8, 5.99, 3.16], [7.86, 6.06, 9.93], [6.66, 2.6, 3.4], [2.73, 3.38, 1.96], [7.37, 8.1, 0.6], [1.68, 10.2, 8.76], [5.45, 4.93, 3.09], [2.09, 1.7, 5.39], [6.73, 5.64, 1.08], [0.0, 8.24, 3.24], [1.48, 8.76, 6.81], [6.8, 7.09, 2.87], [1.26, 5.3, 5.43], [6.76, 5.69, 7.6], [2.03, 3.96, 10.29], [5.71, 9.03, 1.98], [3.79, 8.67, 5.74], [6.74, 6.44, 5.08], [9.39, 9.48, 5.17], [2.67, 6.4, 9.81], [1.76, 2.06, 8.11], [6.21, 1.56, 5.67], [2.75, 10.64, 6.87], [0.47, 4.06, 1.55], [3.81, 3.02, 8.96], [9.91, 10.64, 2.98], [1.64, 3.54, 3.95], [6.53, 4.15, 5.32], [0.43, 0.5, 6.75], [9.56, 7.75, 10.16], [4.08, 0.26, 5.02], [10.71, 7.19, 6.07], [9.51, 6.58, 8.16], [3.59, 8.56, 8.27], [8.96, 4.41, 8.78], [5.05, 10.25, 7.12], [8.73, 4.25, 0.35], [2.41, 7.74, 2.57], [3.99, 1.77, 6.94], [0.34, 3.14, 5.98], [7.93, 0.6, 4.05], [8.46, 2.84, 4.93], [2.16, 5.74, 1.22], [8.95, 7.08, 4.34], [3.73, 9.53, 3.1], [4.79, 2.3, 1.87], [10.02, 2.66, 7.85], [6.34, 4.05, 9.36], [4.27, 5.42, 8.44], [0.79, 7.62, 0.87], [5.45, 6.94, 9.86], [0.81, 1.71, 2.6], [7.83, 4.83, 3.35], [10.62, 2.97, 10.24], [6.77, 3.3, 1.16], [5.34, 1.87, 10.39], [4.6, 6.96, 1.39], [8.56, 10.06, 9.99], [8.21, 8.92, 3.05], [7.24, 9.82, 7.47], [7.55, 3.2, 7.34], [10.49, 0.81, 9.14], [9.55, 9.16, 1.27], [5.48, 0.55, 3.31], [3.15, 5.45, 3.33], [7.54, 7.93, 8.78], [2.45, 6.71, 7.23], [10.18, 0.74, 0.74], [0.36, 9.6, 10.39], [10.15, 4.28, 3.86], [3.79, 0.45, 9.05], [5.65, 7.8, 7.29], [10.34, 1.42, 4.63], [4.6, 7.39, 3.75]], "Hf": [[9.32, 6.36, 1.76], [8.56, 0.93, 6.63], [4.46, 4.54, 0.38], [7.31, 0.24, 1.5], [0.93, 4.83, 8.09], [3.08, 8.82, 0.13], [9.07, 2.57, 2.27], [4.26, 2.95, 4.43], [5.88, 9.75, 9.75], [1.41, 10.01, 4.49], [9.87, 9.22, 7.89], [6.38, 9.27, 4.89], [4.35, 5.84, 5.78], [2.15, 1.36, 0.18], [8.1, 1.93, 9.78], [9.02, 5.04, 6.09]]}}, "density": {"method": "The volume that VASP's r²SCAN gave after the learned potential's quench.", "known_error": "Against 31 measured amorphous metals it was 3% high on average, and its root-mean-square error in a change was 9%.", "g_per_cm3": 10.5}}